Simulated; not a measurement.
{"formula": "Sc4InAlN2", "space_group": "P-6m2", "property": "orbital make-up of the electronic states", "method": {"name": "r²SCAN, with Löwdin's projections of the states", "program": "our DFT code", "known_error": "In our tests on 61 crystals, our DFT code and VASP agreed within 0.05 eV on a centre and 1 point on a share nine times in ten, but another choice of orbitals often changes a share by 10 to 60% of itself, and typically moves a centre by 0.1 eV, or by 0.3 for an early metal's d and 0.7 for a metal's p."}, "notes": ["Our DFT code projects the states on free atoms' orbitals, made orthogonal by Löwdin's method, and our own script averages over energy, so counts and shares are approximate.", "A shell's centre is the mean energy of the middle 80% of its filled states, over all its element's atoms, and its marks are the means around their 10% and 90% points. Its count includes its share of the bonds, so a formally empty shell has one too.", "What a shell has below the lowest energy that is counted, as in the 2s bands of N, O and F, is left out, so its count can be short.", "Energies are from the Fermi level, and states are counted down to −12 eV, or −17 for In 5s. A shell may have gaps between its marks, so its centre is a mean and needn't be a level. Weight in a distant band can pull a mark far out, and the centre too.", "Densities of states are of both spins, and are converged to about 5%, except beside narrow peaks and in dips. Those at the Fermi level are averaged over about 0.1 eV, so beside a steep edge they take in its tail.", "The rest of the states lies in shells that aren't named, such as most elements' outer s, or in no orbital, as between the atoms. Most metals' empty p shells aren't projected on, so their neighbours' counts and shares take in part of that weight.", "The d shell of Sc is wide enough to take in part of the neighbours' states, so its weight in the filled states and at the Fermi level can be too high.", "These states are calculated without spin–orbit coupling, which would split In 5p."], "values": {"filled_shells": {"Sc 3d": {"electrons_per_atom": 1.6, "centre_eV": -2.33, "lower_mark_eV": -4.9, "upper_mark_eV": -0.2}, "In 5s": {"electrons_per_atom": 1.2, "centre_eV": -5.23, "lower_mark_eV": -8.1, "upper_mark_eV": -1.9}, "In 5p": {"electrons_per_atom": 2.3, "centre_eV": -2.33, "lower_mark_eV": -6.4, "upper_mark_eV": -0.6}, "Al 3p": {"electrons_per_atom": 2.4, "centre_eV": -1.96, "lower_mark_eV": -5.5, "upper_mark_eV": -0.5}, "N 2p": {"electrons_per_atom": 4.2, "centre_eV": -4.1, "lower_mark_eV": -5.1, "upper_mark_eV": -3.4}}, "states_at_the_fermi_level_per_eV_per_atom": 0.52, "mean_states_per_eV_per_atom_in_ranges_from_the_fermi_level": {"−1.5 to 0 eV": 0.5, "−0.3 to 0 eV": 0.59, "0 to 0.3 eV": 0.48, "0 to 1.5 eV": 0.4}, "shares_at_the_fermi_level_percent": {"Sc 3d": 78, "Al 3p": 8, "In 5p": 6, "N 2p": 1, "In 5s": 1, "the rest": 6}, "states_at_the_fermi_level_per_eV_per_atom_of_its_element": {"Sc 3d": 0.81, "In 5s": 0.046, "In 5p": 0.26, "Al 3p": 0.32, "N 2p": 0.026}}, "structure": {"cell": {"a": 3.237, "c": 14.665}, "sites": [["Sc", "2g", 0, 0, 0.3378], ["Sc", "2h", "1/3", "2/3", 0.1724], ["In", "1a", 0, 0, 0], ["Al", "1d", "1/3", "2/3", 0.5], ["N", "2i", "2/3", "1/3", 0.2531]], "relaxed_in": "r²SCAN", "starting_structure": "a calculated one from the Open Quantum Materials Database"}, "ground_state": {"method": "r²SCAN", "program": "our DFT code", "energy_above_hull_meV_per_atom": 100, "magnetic_order": "none"}, "notes_on_the_results": {"notes": ["Within 1.5 eV of the Fermi level the density of states, per eV and atom and averaged over about 0.1 eV, is highest (0.72) at −0.70 eV. It stays above half of that from −1.68 to +0.38 eV, which reaches beyond those 1.5 eV. Within 1.5 eV of the Fermi level it is lowest (0.31) at +0.55 eV."]}, "run_times": {"this_property": ["Our DFT code, r²SCAN single point with density of states (8 atoms, 507 k-points, 2,645-point k-mesh for the density of states): 58 s on 4 vCPUs (Intel Xeon)."]}}